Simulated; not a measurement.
{"formula": "SrWO4", "space_group": "I4_1/a", "property": "infrared spectrum", "method": {"name": "r²SCAN, from the harmonic vibrations at Γ and the Born charges", "program": "dft", "known_error": "In our tests of r²SCAN on 200 measured infrared and Raman lines of 41 crystals, half of the frequencies were within 1.6% and nine in ten within 7%, soft ones worst, but no intensity was compared with a measurement."}, "notes": ["By symmetry, the optical modes are 3Ag + 5Bg + 5Eg, seen in Raman spectra alone; 4Au + 4Eu, seen in infrared spectra alone; and 3Bu, seen in neither.", "The lines are at their harmonic, transverse frequencies. Stability away from Γ wasn't calculated. Only some are described one by one, mostly the strongest. Intensities are areas, averaged over directions and for a mole of the formula as it's written. A relative one has the largest as 100, and is null where symmetry forbids the line. Brackets give the direction of the field that is absorbed. Only the main shares of the kinetic energy are given. A line with no motion named may still stretch bonds.", "The values leave out spin–orbit coupling.", "The remaining notes are on the crystal's structure and ground state.", "In a wide-gap oxide of Ti, V, Nb, Ta, Mo or W, the gap in r²SCAN is typically 0 to 15% below the measured edge of absorption, by our tests."], "values": {"infrared_active_lines": 8, "strongest_line_cm-1": 808, "its_intensity_km_per_mol": 1809, "total_intensity_km_per_mol": 3532, "highest_polar_longitudinal_frequency_cm-1": 904, "lines": [{"frequency_cm-1": 75, "symmetry": "Bg", "relative_intensity": null, "raman_active": true, "kinetic_energy": "W 79%", "motion": "shifts WO₄ groups"}, {"frequency_cm-1": 134, "symmetry": "Eu (⊥ c)", "relative_intensity": 11, "raman_active": false, "kinetic_energy": "O 75%, Sr 24%", "motion": "turns WO₄ groups"}, {"frequency_cm-1": 142, "symmetry": "Au (∥ c)", "relative_intensity": 3, "raman_active": false, "kinetic_energy": "Sr 71%, W 26%"}, {"frequency_cm-1": 153, "symmetry": "Eu (⊥ c)", "relative_intensity": 5, "raman_active": false, "kinetic_energy": "Sr 50%, O 28%, W 22%"}, {"frequency_cm-1": 252, "symmetry": "Au (∥ c)", "relative_intensity": 11, "raman_active": false, "kinetic_energy": "O 90%", "motion": "bends WO₄ groups"}, {"frequency_cm-1": 306, "symmetry": "Eu (⊥ c)", "relative_intensity": 14, "raman_active": false, "kinetic_energy": "O 90%", "motion": "bends WO₄ groups"}, {"frequency_cm-1": 408, "symmetry": "Au (∥ c)", "relative_intensity": 3, "raman_active": false, "kinetic_energy": "O 98%", "motion": "bends WO₄ groups"}, {"frequency_cm-1": 800, "symmetry": "Au (∥ c)", "relative_intensity": 49, "raman_active": false, "kinetic_energy": "O 90%", "motion": "stretches W–O antisymmetrically"}, {"frequency_cm-1": 808, "symmetry": "Eu (⊥ c)", "relative_intensity": 100, "raman_active": false, "kinetic_energy": "O 88%", "motion": "stretches W–O antisymmetrically"}, {"frequency_cm-1": 933, "symmetry": "Bu", "relative_intensity": null, "raman_active": false, "kinetic_energy": "O 100%", "motion": "stretches W–O symmetrically"}], "all_absorbing_lines_cm-1": [134, 142, 153, 252, 306, 408, 800, 808], "their_relative_intensities": [11, 3, 5, 11, 14, 3, 49, 100]}, "structure": {"origin_choice": 2, "cell": {"a": 5.431, "c": 11.936}, "sites": [["Sr", "4a", 0, 0.25, 0.125], ["W", "4b", 0, 0.25, 0.625], ["O", "16f", 0.1411, 0.015, 0.7076]], "relaxed_in": "r²SCAN", "starting_structure": "a calculated one from the Materials Project"}, "measured": ["The measured highest Raman-active phonon that isn't an LO mode is 921 cm⁻¹, by Raman scattering, on a single crystal (Frank et al., Crystals, 2019).", "A measured frequency includes anharmonicity, which a harmonic one leaves out, and a mode that the measurement doesn't see can lie higher."], "ground_state": {"method": "r²SCAN", "program": "dft", "energy_above_hull_meV_per_atom": 0, "magnetic_order": "none"}, "notes_on_the_results": {"notes": ["The measured lines, matched by symmetry and order, are as quoted by Manjón et al. (arXiv:cond-mat/0605647).", "The Born charges, as means over directions and each element's atoms, are 2.82 for Sr, 4.25 for W and −1.77 for O."]}, "run_times": {"this_property": ["r²SCAN DFPT Γ-point phonons, permittivity and Born charges with their ground state (12 atoms, 75 k-points): 3.2 min on 16 vCPUs (AMD EPYC)."]}}